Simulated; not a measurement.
{"formula": "CoZn5", "space_group": "Cmmm", "property": "plasma frequency and Fermi velocity", "method": {"name": "r²SCAN", "program": "The DFT code and BoltzTraP2 26.3.1", "known_error": "In our tests on 28 metals, its plasma frequencies missed the measured ones by 13% in the median and were mostly too high, most of all in the magnets Fe and FeSn, at 1.7 and 2.6 times the measured."}, "notes": ["BoltzTraP2 interpolated the bands from 1567 irreducible k-points. The sums over the Fermi surface are at 300 K, without spin–orbit coupling. The plasma frequency is Drude's, unscreened. All electrons are taken to have one mean free path λ, which isn't calculated. Correlations that make electrons heavier are left out.", "These are the figures of the magnetic order that is given, and can change much with that order.", "The remaining notes are on the crystal's structure and ground state.", "r²SCAN puts the magnetic metals Cr, Fe and Co too low in energy beside many of their compounds, so one that has been made can seem unstable, most of all where that element is among its competing phases.", "r²SCAN can give a metal moments that are too large, or that the real one lacks, and can choose the wrong order."], "values": {"plasma_frequency_eV": 5.04, "rms_fermi_velocity_1e5_m_per_s": 6.91, "resistivity_times_mean_free_path_1e-16_ohm_m2": 14.3, "lowest_plasma_frequency_eV": 3.5, "highest_plasma_frequency_eV": 6.2, "resistivity_times_mean_free_path_along_best_axis_1e-16_ohm_m2": 9.9, "resistivity_times_mean_free_path_along_worst_axis_1e-16_ohm_m2": 26.5}, "structure": {"cell": {"a": 3.598, "b": 11.533, "c": 3.79}, "sites": [["Co", "2a", 0, 0, 0], ["Zn", "2c", 0.5, 0, 0.5], ["Zn", "4i", 0, 0.338, 0], ["Zn", "4j", 0, 0.164, 0.5]], "relaxed_in": "r²SCAN", "starting_structure": "a calculated one from the Alexandria database"}, "ground_state": {"method": "r²SCAN", "program": "dft", "energy_above_hull_meV_per_atom": 64, "magnetic_order": "antiferromagnetic"}, "notes_on_the_results": {"notes": ["The plasma frequency is 6.20 eV along a, 5.05 along b and 3.50 along c, with a root mean square of 5.04. On their own k-mesh, these sums have 0.27 states per eV and atom at the Fermi level.", "The resistivity times λ is 9.90 × 10⁻¹⁶ Ω m² along a, 14.1 along b and 26.5 along c, with a harmonic mean of 14.3."]}, "run_times": {"this_property": ["r²SCAN single point with band energies, 8 runs (12 atoms, 600 k-points, spin-polarised): from 18 s (bands at 96 k-points) to 46 s (bands at 320 k-points) on 16 vCPUs (AMD EPYC), summing to 5.1 min.", "BoltzTraP2, band interpolation and Boltzmann transport, 4 runs (12 atoms, 10 bands): from 13 s (96 irreducible k-points) to 31 s (1,567 irreducible k-points) on 4 vCPUs (Intel Xeon), summing to 83 s.", "Together these used 87 vCPU-minutes."]}}